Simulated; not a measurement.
{"material": "amorphous Tm₀.₈Si₀.₂O₁.₃₇N₀.₁₅ on 4H-SiC", "family": "amorphous insulators on GaN and silicon carbide", "design": {"channel": "4H-SiC", "host": "Tm", "guest": "Si", "share": 0.2, "nitrogen": 0.1}, "what": "band alignment of amorphous Tm₀.₈Si₀.₂O₁.₃₇N₀.₁₅ on 4H-SiC(0001)", "method": "The line-up is the mean of 10 stacks in r²SCAN, and the insulator's edges are the median of 6 vibrating cells in dielectric-dependent PBE0. All were quenched with the learned potential PET-MAD. The channel's edges are HSE06's, with spin–orbit coupling. The code is our DFT code, but for the channel's lattice and spin–orbit shift and the permittivity, which are VASP's. The interfaces are abrupt, with no interlayer. A stack has a gap if r²SCAN gives it over 0.3 eV at its one k-point. The others are averaged in, and the barriers are unsound if they are the majority. The optical permittivity is from r²SCAN in VASP.", "check_against_measurements": {"summary": "Barriers for holes were compared with 18 photoemission values from three groups, mostly of simple oxides on GaN. A change of insulator within one group's values was 0.63 eV off, against 1.03 eV for predicting no change, but among the metal oxides alone it was hardly better than predicting no change. Barriers for electrons failed the same check (1.6 eV off, no better than no change), and oxynitrides, the interface's own dipole and the other properties are unchecked.", "properties": {"barrier for holes": {"bar": "missed, with an error in a change of 0.63 eV, where 0.5 was allowed and predicting no change gives 1.03", "least_change_taken_as_resolved": "0.65 eV"}}, "failed": {"barrier for electrons": "an error in a change of 1.63 eV, against a bar of 0.50 and 1.60 for predicting no change"}}, "known_limit": "Against 12 measured cases on GaN and SiC, ten of this method's conduction edges were within about 0.8 eV, as often high as low. MgO's was about 3 eV too low, and that of an oxide of Al and Ti 1.5 eV too high. So a change in the barrier for electrons between insulators was no better than predicting none. Where our DFT code holds a lanthanide's 4f shell in the core, it uses pslibrary's PAW files with an added f projector. That projector was set by agreement with VASP, so a repeat in VASP isn't wholly independent.", "caveats": ["The learned potential treated Tm as Lu. DFT has Tm with its 4f shell in the core, so the edges leave out any 4f levels.", "By our own rule, a cell is partly crystallised if its cations' strongest Bragg peak is over half a perfect crystal's. Glassy ones have 0.15 to 0.4 of it, and some lie between.", "The hybrid's gaps of these glasses can miss those of real films by about 2 eV either way. Silica's is 9.9 eV against a measured 8.9 (Afanas'ev and Stesmans, 2000), and MgO's barriers on GaN are 2.3 eV for holes and 0.1 for electrons, against a measured 1.2 and 2.8 (Supardan and colleagues, 2019)."], "percent_of_stacks_with_a_gap": 100.0, "channel_gap_ev": 3.137, "values": {"electron_barrier_ev": 0.434, "hole_barrier_ev": 1.553, "insulator_gap_ev": 5.124, "density_g_cm3": 7.822, "optical_permittivity": 3.619}, "standard_errors_of_sampling": {"electron_barrier_ev": 0.194, "hole_barrier_ev": 0.177, "insulator_gap_ev": 0.1, "density_g_cm3": 0.08, "optical_permittivity": 0.039}, "partly_crystallised_but_counted_with_the_rest": {"stacks": "0 of 10", "cells_of_the_glass": "0 of 6"}, "definitions": "The barrier for holes is the channel's valence edge less the insulator's, and that for electrons is the insulator's conduction edge less the channel's. By our own rule, the glass's valence edge passes over one filled level for every 20 anions, which in oxides usually puts it 0.2 to 0.7 eV under the highest, and with nitrogen can put it further. Its conduction edge passes over up to as many empty levels that are spread over fewer than ten atoms.", "run_times": ["r²SCAN and HSE06 on the channel's crystal in our DFT code (8 atoms): 8 s on 16 vCPUs (Intel Xeon).", "melt, quench and vibrations of the glass with PET-MAD, 6 runs (101 atoms): 1,904 to 4,899 s each on 4 vCPUs (AMD EPYC).", "r²SCAN relaxation of the glass in our DFT code, 6 runs (101 atoms): 427 to 853 s each on 16 vCPUs (Intel Xeon).", "levels of the glass in our DFT code, once with HSE06 and twice with dielectric-dependent PBE0, 6 runs (101 atoms): 303 to 418 s each on 16 vCPUs (Intel Xeon).", "melt and quench of the insulator on the channel with PET-MAD, 10 runs (278 atoms): 1,400 to 1,876 s each on 16 vCPUs (AMD EPYC).", "r²SCAN relaxation of the stack in our DFT code, 10 runs (374 atoms): 237 to 571 s each on 16 vCPUs (Intel Xeon)."]}